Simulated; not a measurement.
{"formula": "KTl2PuF6", "space_group": "C2/m", "property": "effective masses", "method": {"name": "r²SCAN without spin–orbit coupling or phonons, as the bare bands' conductivity masses, averaged over each edge's carriers at 300 K", "program": "The DFT code and BoltzTraP2 26.3.1"}, "notes": ["A carrier's mass is the harmonic mean over directions.", "The distance to the next band is the least at one k-point, among the states within 0.1 eV of the edge.", "A density-of-states mass is that of one band with both spins which would hold as many carriers.", "The moments are held in their order, which a real crystal may have lost at 300 K. Another order, even of nearly the same energy, can halve or double a heavy mass.", "Values are capped at 50 mₑ. A heavier mass is only rough, and the interpolation's noise can make it far too light.", "In reality an actinide's 5f bands are much changed by spin–orbit coupling and by correlation, which are left out, so the figures for any edge that is made of them are only a rough guide.", "Coordinates of k are in the reciprocal axes of the conventional cell.", "The remaining notes are on the crystal's structure and ground state.", "A partly filled 5f shell has several states in r²SCAN, and a calculation can end in one that is up to 0.1 eV per atom above the lowest, with another gap and another ranking of the magnetic orders.", "r²SCAN puts the filled 5f levels of plutonium too high and the empty ones too low, so the real gap may be much wider than r²SCAN's, as it was by 1.5 to 2 eV in our tests of three dioxides.", "With spin–orbit coupling a gap in r²SCAN is usually too narrow, so it needn't be nearer the real one than the gap without.", "r²SCAN can choose the wrong magnetic order, or give one to a crystal that really has none."], "caution": "Some of these results are doubtful; see the notes after them.", "values": {"electron_mass_mₑ": 0.57, "electron_masses_by_direction_mₑ": {"at 5° from the normal to the bc plane": 0.35, "along b": 0.78, "at 5° from c": 0.84}, "electron_density_of_states_mass_mₑ": 0.39, "effective_density_of_conduction_states_at_300_K_per_cm3": 6.2e+18, "conduction_bottom_at": "zone-boundary point k = (1, 0, 0)", "distance_to_the_next_conduction_band_of_its_spin_eV": 0.71, "distance_to_the_conduction_bottom_of_the_other_spin_eV": 0.07, "hole_mass_mₑ": "over 50", "hole_masses_by_direction_mₑ": {"at 12° from a": "over 50", "at 12° from the normal to the ab plane": "over 50", "along b": "over 50"}, "hole_density_of_states_mass_mₑ": 13, "effective_density_of_valence_states_at_300_K_per_cm3": 1.2e+21, "valence_top_at": "Γ", "distance_to_the_next_valence_band_of_its_spin_eV": 0.21, "distance_to_the_valence_top_of_the_other_spin_eV": "over 3"}, "structure": {"cell": {"a": 11.65, "b": 6.422, "c": 6.81, "beta": 126.35}, "sites": [["K", "2a", 0, 0, 0], ["Tl", "4i", 0.2548, 0, 0.7237], ["Pu", "2d", 0, 0.5, 0.5], ["F", "4i", 0.2699, 0, 0.1701], ["F", "8j", 0.0785, 0.2639, 0.3487]], "relaxed_in": "r²SCAN", "starting_structure": "a calculated one from the Alexandria database"}, "ground_state": {"method": "r²SCAN", "program": "dft", "energy_above_hull_meV_per_atom": 72, "magnetic_order": "ferromagnetic", "kind_of_order_is_decided_in_this_method": false}, "notes_on_the_results": {"notes": ["Spin–orbit coupling, which is left out, takes much of r²SCAN's gap, so the real masses may be far from these, and even several times lighter.", "Holes, whose edge lies at Γ: 57 mₑ at 12° from a, 70 at 12° from the normal to the ab plane and 120 along b, with a harmonic mean of 75. Their density-of-states mass, that of one band with both spins which would hold as many carriers as all their valleys do, is 12.9 mₑ. At the edge's own wavevector, the next band of its spin lies 0.27 eV lower. Among the states within 0.1 eV of the edge, that vertical distance falls to about 0.21 eV. The other spin's edge lies about 3.94 eV lower.", "The gap of these bands, 0.29 eV, is well under HSE06's, 2.11, so their edges may be other states than the real ones, or have other shapes.", "The remaining notes are on the crystal's structure and ground state.", "The ground state's moments on plutonium are the spins alone, without the orbital moments that spin–orbit coupling brings. The real moments on plutonium, and their order, may be quite different, or they may vanish.", "The magnetic order is undecided, since the lowest states are too close to rank with confidence.", "The gap depends on the order: in r²SCAN and on the same k-points, another state, with opposed spins and no net moment, has a gap that is 0.06 eV wider."], "on_the_method": {"known_error": "We have no test on magnets or on bands as narrow as its holes', whose masses depend strongly on the functional, and whose real carriers often hop as small polarons."}}, "run_times": {"this_property": ["r²SCAN single point with band energies, 6 runs (10 atoms, 192 k-points, spin-polarised): from 56 s (bands at 26 k-points) to 96 s (bands at 320 k-points) on 16 vCPUs (Intel Xeon), summing to 7.3 min.", "BoltzTraP2, band interpolation and Boltzmann transport (10 atoms, 4 bands, 412 irreducible k-points): 42 s on 4 vCPUs (AMD EPYC).", "Together these used 2.0 vCPU-hours."]}}